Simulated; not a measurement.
{"formula": "YAu4Sn", "space_group": "P6/mmm", "property": "optical response and colour of a metal", "method": {"name": "r²SCAN", "program": "our DFT code", "known_error": "In our tests on 21 metals, its reflectance near 633 nm missed the measured one by 4 percentage points in the median, but by 19 to 28 in copper, TiN and AuAl₂, and in an earlier test by 38 in VN."}, "notes": ["The spectrum is that of independent particles, without local fields or spin–orbit coupling. The free electrons' damping isn't calculated, but taken as 0.1 eV. The transitions between bands are smeared by 0.1 eV, and their lifetimes, which would smooth peaks and dips, are left out.", "A reflectance is a flat surface's at normal incidence, and the colour is that of its mirror reflection in daylight. They and ε are means over polarisations. The film is free-standing and has that mean ε, and the sunlight is AM1.5G. The sphere is far smaller than the wavelength, and a value for a range is a mean over photon energy.", "r²SCAN puts the filled d bands of Au too high, so any transitions from them begin too low, in a true metal by some tenths of an eV.", "The lowest plasmon is taken as the first energy at which ε₁ rises through zero with an ε₂ under 2, or under 5 if that zero is sharp. The strongest peak of energy loss can lie far higher. Over 8 eV ε₁ often grazes zero, so the plasmon can be many eV wide, and another zero could have counted. Its energy hasn't been tested against measurement."], "values": {"unscreened_plasma_energy_of_free_electrons_eV": 5.63, "least_unscreened_plasma_energy_over_polarisations_eV": 4.2, "polarisation_of_plasmon_and_onset": "across c", "lowest_plasmon_eV": 11.43, "interband_onset_eV": null, "reflectance_percent": {"450 nm": 67, "550 nm": 72, "633 nm": 75, "650 nm": 75}, "permittivity_at_633_nm": {"ε1": -16, "ε2": 17}, "interband_ε2": {"0.5 eV": 95, "0.75 eV": 78, "1 eV": 38, "1.25 eV": 32, "1.5 eV": 29, "2 eV": 16, "3 eV": 6.0, "5 eV": 7.5}, "plasmonic_quality_−ε1/ε2_at_633_nm": 0.95, "colour_CIELAB": {"L*": 88, "a*": 1, "b*": 4, "C*": 4}, "sunlight_absorbed_by_an_opaque_piece_percent": 27, "daylight_through_a_10_nm_film_percent": 27, "width_of_hyperbolic_range_eV": 0.0, "absorption_of_a_small_sphere_in_water_um2_per_um3": {"400 to 700 nm": 22, "700 to 1350 nm": 3.1}, "mean_interband_ε2_from_800_to_2500_nm": 50}, "structure": {"cell": {"a": 4.763, "c": 6.334}, "sites": [["Y", "1a", 0, 0, 0], ["Au", "4h", "1/3", "2/3", 0.2471], ["Sn", "1b", 0, 0, 0.5]], "relaxed_in": "r²SCAN", "starting_structure": "a calculated one from the Alexandria database"}, "ground_state": {"method": "r²SCAN", "program": "our DFT code", "energy_above_hull_meV_per_atom": 81, "magnetic_order": "none"}, "repeats": [{"of": "a metal's optical spectrum", "report": ["Where the record gives no value, any figure that this repeat has for it isn't a value either.", "Optical spectrum by independent particles, in VASP with r²SCAN, on the structure that r²SCAN relaxed in our DFT code, without local fields or spin–orbit coupling. It takes from our DFT code what the highest bands add to ε₁. The free electrons' damping isn't calculated, but taken as 0.1 eV. VASP smears the transitions by 0.19 eV, against 0.1 in our DFT code, so more of the lowest ones' absorption can show at 0.5 eV.", "The free electrons' plasma energy is 5.46 eV (6.0 across c and 4.2 along c). The plasmon is given for light polarised across c, where the crystal conducts best. That polarisation's ε₁ first rises through zero at 3.64 eV, but with an ε₂ of 6.0 that is too damped to count as a plasmon. The lowest zero that is sharp, or has little loss, is the plasmon at 11.39 eV.", "The transitions between bands give a mean ε₂ of 98 at 0.5 eV, 42 at 1 eV, 17 at 2 eV, 6.4 at 3 eV and 7.3 at 5 eV. Up to 8 eV, it has a peak of 7.3 at 5.0 eV. For light polarised across c, their ε₂ is already over 1 at 0.3 eV, the lowest energy that is looked at, so no onset is given. A clear window, in which it stays under 1 just above the plasmon, is looked for only where the plasmon lies under 5 eV.", "At 633 nm (1.96 eV) the mean ε is −15 + 18i, so that −ε₁/ε₂ is 0.86, and a flat surface reflects 74%, as a mean over polarisations. By axis, ε is −18 + 13i across c and −9.5 + 28i along c. By axis it reflects 78% across c and 66% along c, a contrast of 13 points by the unrounded values.", "It reflects 65% at 450 nm, 72% at 550 nm and 74% at 650 nm. In daylight that is a lightness L* of 88, with a* = 0 (red is positive and green negative) and b* = 5 (yellow is positive and blue negative), for a chroma of 5.", "An opaque piece absorbs 28% of sunlight (AM1.5G), and a free film 10 nm thick, with its ε averaged over directions, would pass 27% of daylight.", "A sphere of it in water, far smaller than the wavelength, has a cross-section for absorption, in μm² for each μm³, of 22 from 400 to 700 nm and 3.3 from 700 to 1350 nm, as means over photon energy. Between 0.5 and 5 eV its most prominent peak is at 3.24 eV, where it is 62 and ε is −2.4 + 4.8i for the polarisation that absorbs most. The sphere's plasmon needs ε₁ near −3.5 and a small ε₂.", "From 800 to 2500 nm the transitions between bands give a mean ε₂ of 50. Within that range their ε₂ is 98 at 0.5 eV, 71 at 0.75 eV, 42 at 1 eV, 31 at 1.25 eV and 27 at 1.5 eV.", "From 3.65 eV to 4.57 eV, ε₁ is negative for one polarisation and positive for another, and that is the widest of several such stretches. But to count as hyperbolic it has to be larger in size than ε₂ in both, and no such range is 0.05 eV wide. Within that stretch it comes nearest at 4.06 eV, where ε is 0.28 + 6.9i across c and −1.4 + 6.5i along c.", "These values are from the mean of the spectra on several k-meshes, whose plasma energies are 5.3, 5.5 and 5.6 eV."]}], "notes_on_the_results": {"notes": ["The free electrons' plasma energy is 5.63 eV (6.2 across c and 4.2 along c). The plasmon is given for light polarised across c, where the crystal conducts best. That polarisation's ε₁ first rises through zero at 3.59 eV, but with an ε₂ of 5.6 that is too damped to count as a plasmon. The lowest zero that is sharp, or has little loss, is the plasmon at 11.43 eV.", "Up to 8 eV, the mean ε₂ of the transitions between bands has a local peak of 7.5 at 5.0 eV. For light polarised across c, the ε₂ of the transitions between bands is already over 1 at 0.3 eV, the lowest energy that is looked at, so no onset is given. A clear window, in which it stays under 1 just above the plasmon, is looked for only where the plasmon lies under 5 eV.", "At 633 nm, by axis, ε is −19 + 13i across c and −11 + 25i along c. Depending on the polarisation, it reflects 79% across c and 66% along c, a contrast of 12 points by the unrounded values.", "Between 0.5 and 5 eV, a small sphere of it in water absorbs with its most prominent peak at 3.24 eV, where its cross-section for each volume is 62 μm² per μm³ and ε is −2.6 + 4.9i for the polarisation that absorbs most. The sphere's plasmon needs ε₁ near −3.5 and a small ε₂.", "From 3.59 eV to 4.18 eV, ε₁ is negative for one polarisation and positive for another, and that is the widest of several such stretches. But to count as hyperbolic it has to be larger in size than ε₂ in both, and no such range is 0.05 eV wide. Within that stretch it comes nearest at 3.68 eV, where ε is 0.31 + 6.2i across c and −2.1 + 7.3i along c."]}, "run_times": {"this_property": ["Our DFT code, r²SCAN single point with independent-particle optics (6 atoms, 567 k-points, 94 bands, k·p interpolation between the k-points): 37 s on 4 vCPUs (AMD EPYC)."]}}